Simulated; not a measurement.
{"formula": "Zr4ZnGa3", "space_group": "Pmm2", "property": "Bader charges", "method": {"name": "r²SCAN, with Bader's analysis of the density", "program": "our DFT code", "known_error": "In our tests on over 100 crystals, our DFT code's and VASP's mean charges of an element differed by 0.01 e in the median, and by about 0.3 e at most, in perchlorates, where our DFT code's match a calculation with all the electrons."}, "notes": ["Sites are numbered by element in the order of the structure's list, and are given only where an element's atoms differ by 0.05 e or more.", "A Bader charge is not an oxidation state: in a salt it's usually smaller, and in an alloy it also counts how the atoms share the space.", "Our own script averages the atoms' charges, and gives any maximum of the density on a bond between two like atoms of a non-metal or metalloid to those atoms.", "Electrons between the atoms, as in an electride, count as an atom's unless the density has a maximum there."], "structure": {"cell": {"a": 3.81, "b": 3.937, "c": 10.251}, "sites": [["Zr", "1a", 0, 0, 0], ["Zr", "1b", 0, 0.5, 0.4998], ["Zr", "1c", 0.5, 0, 0.2872], ["Zr", "1d", 0.5, 0.5, 0.7875], ["Zn", "1a", 0, 0, 0.7226], ["Ga", "1b", 0, 0.5, 0.224], ["Ga", "1c", 0.5, 0, 0.5643], ["Ga", "1d", 0.5, 0.5, 0.0636]], "relaxed_in": "r²SCAN", "starting_structure": "a calculated one from the Alexandria database"}, "values": {"mean_charges_e": {"Zr": 1.36, "Zn": -1.29, "Ga": -1.39}, "charges_of_unlike_sites_e": {"Ga1": -1.36, "Ga2": -1.43, "Ga3": -1.37}, "mean_basin_volumes_Å3": {"Zr": 16.6, "Zn": 20.8, "Ga": 22.2}}, "ground_state": {"method": "r²SCAN", "program": "our DFT code", "energy_above_hull_meV_per_atom": 28, "magnetic_order": "none"}, "run_times": {"this_property": ["Our DFT code, r²SCAN single point with Bader charges (8 atoms, 616 k-points): 56 s on 4 vCPUs (AMD EPYC)."]}}